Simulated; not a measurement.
{"property": "core-level binding energies and their shifts (XPS)", "surface": "bare Mo(110)", "species": "SiCl4 (silicon tetrachloride), after a reaction on the surface. It is split into ClSi (bonded to the surface's Mo) and 3 × Cl (bonded to the surface's Mo). Within the adsorbate 3 Si–Cl bonds opened.", "structure_from": "r²SCAN+rVV10 in our DFT code relaxed it, after a search with a learned potential. That search was for the whole adsorbate and met this product on the way, so other products may lie lower, and the barrier to it wasn't calculated. In that functional it lies at -6.09 eV from the clean slab and the free adsorbate.", "series": ["Core levels of the products of the adsorption of the chlorosilanes on bare Mo(110), changing the number of Cl", "Core levels of the products of the adsorption of the methylchlorosilanes on bare Mo(110), changing the number of Cl", "Core levels of the products of the adsorption of the compounds SiX4 on bare Mo(110), changing the ligands", "Core levels of the products of the adsorption of the compounds MCl4 on bare Mo(110), changing the central atom M", "Core levels of the products of the adsorption of SiCl4 on the close-packed faces of bare metals, changing the metal", "Core levels of the products of the adsorption of SiCl4 on the metals, nitrides and oxides that meet in selective deposition, changing the surface"], "slab": "The slab was cut from the bulk crystal, with 4 atomic layers. The lowest 2 are held at the bulk's places. Here its cell has 64 Mo, Si and 4 Cl in all, on 1.12 nm², which makes 0.89 of the added species per nm².", "definition": "A binding energy is the energy that takes one electron out of that atom's core shell, with the other electrons relaxed and the nuclei held, as in the main line of an X-ray photoelectron spectrum (XPS). It counts from the Fermi level. For a shift from a gas, the clean face's work function is added. A shift is this line less the other, so that a positive one is a higher binding energy. Its initial-state part is the change in the depth of the shell's Kohn–Sham level without a hole, and its final-state part is the rest, which is negative where the hole is better screened. Satellites, multiplets and vibrations are left out.", "method": "Plane-wave PAW DFT in VASP 6.6.1, in r²SCAN, RPBE and PBEsol, all on that one structure, with a cutoff of 450 eV, real-space projectors, Gaussian smearing of 0.15 eV, a Γ-centred 3×3 mesh, and the Coulomb kernel cut off across the vacuum. The PAW files are Mo_sv, Si_GW and Cl_GW. Each energy is the difference of two self-consistent total energies, with and without the hole (ΔSCF). The hole is spherical and has no spin, and the rest of the core is frozen. The runs have no spin. The electron goes to the Fermi level. Our own classical correction, for a charge and its mirror image with the calculated dipole, takes out the repulsion of the hole's periodic images. Charges are Bader's, from critic2, and count the hole's own. They're only a rough guide to a shift, since a hole makes its atom's basin swell, and the border between two atoms of one element moves easily. So a species' gain of Bader electrons overstates what the hole draws from the slab, most of all where its atom is bonded to the surface. A bond here is a distance within about 0.4 Å of the sum of two covalent radii.", "scale": "The calculation gives only differences, so each functional is made to match one measured line of each element, which no shift depends on: Si 2p3/2 at 107.1 eV in SiH4 gas (our estimate from the 107.3 eV that Ozaki et al., 2016 give for Si 2p, which we take for the doublet's centre); Cl 2p3/2 at 207.39 eV in HCl gas (as given by Beach, 1985); Mo 3d5/2 at 227.9 eV from the Fermi level in molybdenum (as given by the X-Ray Data Booklet).", "known_errors": "Our lab check was on faces of metals, clean and with atoms or small molecules. r²SCAN missed 19 measured shifts of the substrate's own top atoms by 0.07 eV on average, or 20% of their mean size (RPBE by 0.06 eV and PBEsol by 0.06 eV), and by 0.1 at most, and had the right sign in 15 of the 15 of 0.2 eV or more. It missed 34 binding energies by 0.20 eV on average, or 0.05% (RPBE by 0.26 eV and PBEsol by 0.27 eV), and by 0.7 at most. In a change of those from one species or surface to another it missed by 0.29 eV, or 23% of the changes' mean size. That met our own marks. It had no case like this one, with such a species on this sort of substrate, so these values' errors may be larger. On the molecules by which we chose the PAW files, r²SCAN's shifts differed on average from those of all-electron PySCF, whose whole core relaxes, by 0.18 eV for Si (7%; 6 molecules; 0.11 eV in the final-state part alone), 0.09 eV for Cl (3%; 7 molecules; 0.03 eV in the final-state part alone) and 0.17 eV for Mo (3%; 4 molecules; 0.04 eV in the final-state part alone). In tests on Al, Cu or Ru, a line moved by 0.02 eV on average and 0.07 at most with the holes twice as far apart, at the same coverage (6 holes, in PBEsol); by 0.01 eV on average and 0.02 at most with a finer k-mesh (6 holes, in PBEsol); by 0.04 eV on average and 0.14 at most with a cutoff of 600 eV and exact projectors (6 holes, in r²SCAN). At the top of a tall species the holes' distance moved one by 0.11 eV. No thicker slab of a metal was tested. No shift of a surface species from a free molecule was checked against measurements, and such a one also has the error of the face's vacuum level. The lines are for this coverage, and include the field of the species in the other cells. In three PBEsol tests outside metals, a quarter of the coverage moved a line by 0.14 to 0.37 eV, or 14 to 27% of the species' change to the vacuum level. A line also depends on its structure: bonds 0.02 Å shorter moved one molecule's Hf 4f by 0.22 eV.", "substrate": {"about": "Its own lines are of a hole in a supercell of 64 atoms of the bulk crystal, at the slab's calculated lattice. The scales' crystals have lattices of their own, so even a pure metal's line can differ a little from the one that sets its scale.", "binding_energy_eV": {"Mo 3d5/2": {"r²SCAN": 227.9, "RPBE": 227.9, "PBEsol": 227.9}}, "clean_face's_work_function_eV": {"r²SCAN": 4.63, "RPBE": 4.45, "PBEsol": 4.74}, "work_function_with_the_species_in_r²SCAN_eV": 4.83}, "lines": [{"line": "Si 2p3/2", "atom": "Si1", "which_is": "Si in ClSi, bonded to Cl, and to 4 Mo of the surface", "atoms_like_it_with_itself": 1, "bond_lengths_ang": {"Cl": [2.06], "surface Mo": [2.45, 2.45, 2.69, 2.7]}, "height_over_the_clean_face's_outermost_heavy_atom_ang": 1.8, "binding_energy_eV": {"r²SCAN": 99.11, "RPBE": 99.19, "PBEsol": 99.33}, "shifts": [{"from": "free SiCl4's Si bonded to 4 Cl", "eV": {"r²SCAN": -6.46, "RPBE": -6.28, "PBEsol": -5.92}, "initial-state_part_in_r²SCAN_eV": -2.98, "final-state_part_in_r²SCAN_eV": -3.48}], "in_r²SCAN": {"bader_charge_without_and_with_the_hole_e": [0.4, -0.19], "species'_gain_of_bader_electrons_with_the_hole": 1.37, "correction_for_the_hole's_images_already_included_eV": 0.0}}, {"line": "Cl 2p3/2", "atom": "Cl2", "which_is": "Cl, bonded to 3 Mo of the surface", "atoms_like_it_with_itself": 3, "bond_lengths_ang": {"surface Mo": [2.45, 2.57, 2.62]}, "height_over_the_clean_face's_outermost_heavy_atom_ang": 2.0, "binding_energy_eV": {"r²SCAN": 199.27, "RPBE": 199.32, "PBEsol": 199.37}, "shifts": [{"from": "free SiCl4's Cl bonded to Si", "eV": {"r²SCAN": -2.81, "RPBE": -2.84, "PBEsol": -2.59}, "initial-state_part_in_r²SCAN_eV": 0.42, "final-state_part_in_r²SCAN_eV": -3.23}], "in_r²SCAN": {"bader_charge_without_and_with_the_hole_e": [-0.62, -0.1], "species'_gain_of_bader_electrons_with_the_hole": 0.57, "range_of_the_like_atoms'_initial-state_shifts_from_this_one_eV": [-0.03, 0.05], "correction_for_the_hole's_images_already_included_eV": 0.0}}, {"line": "Cl 2p3/2", "atom": "Cl3", "which_is": "Cl in ClSi, bonded to Si", "atoms_like_it_with_itself": 1, "bond_lengths_ang": {"Si": [2.06]}, "height_over_the_clean_face's_outermost_heavy_atom_ang": 3.9, "binding_energy_eV": {"r²SCAN": 198.85, "RPBE": 198.88, "PBEsol": 198.88}, "shifts": [{"from": "free SiCl4's Cl bonded to Si", "eV": {"r²SCAN": -3.23, "RPBE": -3.28, "PBEsol": -3.07}, "initial-state_part_in_r²SCAN_eV": -0.66, "final-state_part_in_r²SCAN_eV": -2.57}], "in_r²SCAN": {"bader_charge_without_and_with_the_hole_e": [-0.75, -0.08], "species'_gain_of_bader_electrons_with_the_hole": 0.87, "correction_for_the_hole's_images_already_included_eV": -0.07}}, {"line": "Mo 3d5/2", "atom": "Mo4", "which_is": "surface Mo bonded to 10 Mo, and to Cl and Si of the species", "atoms_like_it_with_itself": 2, "bond_lengths_ang": {"Mo": "2.68 to 3.23", "species Cl": [2.62], "species Si": [2.69]}, "height_over_the_clean_face's_outermost_heavy_atom_ang": 0.2, "binding_energy_eV": {"r²SCAN": 227.82, "RPBE": 227.79, "PBEsol": 227.8}, "shifts": [{"from": "the substrate's own line", "eV": {"r²SCAN": -0.08, "RPBE": -0.1, "PBEsol": -0.1}, "initial-state_part_in_r²SCAN_eV": 0.08, "final-state_part_in_r²SCAN_eV": -0.16}], "in_r²SCAN": {"bader_charge_without_and_with_the_hole_e": [0.25, -0.19], "correction_for_the_hole's_images_already_included_eV": 0.0}}, {"line": "Mo 3d5/2", "atom": "Mo5", "which_is": "surface Mo bonded to 10 Mo, and to Si of the species", "atoms_like_it_with_itself": 2, "bond_lengths_ang": {"Mo": "2.63 to 3.22", "species Si": [2.45]}, "height_over_the_clean_face's_outermost_heavy_atom_ang": 0.0, "binding_energy_eV": {"r²SCAN": 227.54, "RPBE": 227.54, "PBEsol": 227.53}, "shifts": [{"from": "the substrate's own line", "eV": {"r²SCAN": -0.36, "RPBE": -0.36, "PBEsol": -0.36}, "initial-state_part_in_r²SCAN_eV": -0.32, "final-state_part_in_r²SCAN_eV": -0.04}], "in_r²SCAN": {"bader_charge_without_and_with_the_hole_e": [0.03, -0.45], "correction_for_the_hole's_images_already_included_eV": 0.0}}, {"line": "Mo 3d5/2", "atom": "Mo6", "which_is": "surface Mo bonded to 10 Mo, and to Cl of the species", "atoms_like_it_with_itself": 7, "bond_lengths_ang": {"Mo": "2.57 to 3.17", "species Cl": [2.57]}, "height_over_the_clean_face's_outermost_heavy_atom_ang": 0.0, "binding_energy_eV": {"r²SCAN": 227.71, "RPBE": 227.69, "PBEsol": 227.7}, "shifts": [{"from": "the substrate's own line", "eV": {"r²SCAN": -0.19, "RPBE": -0.2, "PBEsol": -0.19}, "initial-state_part_in_r²SCAN_eV": -0.03, "final-state_part_in_r²SCAN_eV": -0.16}], "in_r²SCAN": {"bader_charge_without_and_with_the_hole_e": [0.13, -0.29], "range_of_the_like_atoms'_initial-state_shifts_from_this_one_eV": [-0.06, 0.05], "correction_for_the_hole's_images_already_included_eV": 0.0}}], "agreement_of_the_functionals": {"shifts_whose_sign_they_agree_on": 5, "shifts_whose_sign_they_disagree_on": 0, "other_shifts_within_0.1_eV_of_zero_in_one_or_more": 1, "their_mean_span": "0.17 eV, or 8% of the shifts' mean size"}, "clean_face's_top_atoms'_binding_energies_in_r²SCAN_eV": ["Mo bonded to 10 Mo, 0.0 Å deep: 227.71", "Mo bonded to 14 Mo, 2.1 Å deep: 228.03"], "structure": {"about": "In Å, with z along the outward normal. The atoms with lines are numbered, and the rest of the species and the slab's nearest atoms follow.", "cell_ang": [[10.891, 0.0, 0.0], [-3.63, 10.268, 0.0], [0.0, 0.0, 21.0]], "atoms": ["Si1 0.00 0.00 0.00", "Cl2 -1.56 3.16 0.17", "Cl3 0.02 -0.01 2.06", "Mo4 -1.74 1.25 -1.62", "Mo5 0.98 1.26 -1.85", "Mo6 5.49 3.81 -1.78", "Cl 1.57 -3.16 0.16", "Cl 3.98 2.96 0.11", "Mo 2.83 -3.91 -1.81", "Mo -2.83 3.88 -1.80", "Mo -0.98 -1.30 -1.83", "Mo 2.63 3.89 -1.77", "Mo 0.03 3.80 -1.74", "Mo -0.02 -3.82 -1.75", "Mo 3.68 1.23 -1.78", "Mo 1.75 -1.25 -1.64", "Mo 0.00 -0.01 -3.94", "Mo 1.84 2.59 -3.96", "Mo 4.54 2.56 -3.93", "Mo 6.36 5.13 -3.97", "Mo -4.47 1.22 -1.81", "Mo -0.90 2.57 -3.92", "Mo 4.57 6.43 -1.84", "Mo -2.73 -0.02 -3.95", "Mo 2.74 -0.02 -3.97", "Mo 7.28 2.55 -3.92", "Mo 3.65 5.12 -3.93", "Mo -3.64 -1.27 -1.80"]}, "run_times": ["the ground state of a slab in VASP, in PBEsol and then RPBE and then r²SCAN (69 atoms): 4,701 s on 16 vCPUs (AMD EPYC).", "a core hole of a slab in VASP, in PBEsol and then RPBE and then r²SCAN, 6 runs (69 atoms): 2,078 to 3,853 s each on 16 vCPUs (AMD EPYC, Intel Xeon)."]}